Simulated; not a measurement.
{"formula": "Sc6RuBi2", "space_group": "P-62m", "property": "optical response and colour of a metal", "method": {"name": "r²SCAN", "program": "dft", "known_error": "In our tests on 21 metals, its reflectance near 633 nm missed the measured one by 4 percentage points in the median, but by 19 to 28 in copper, TiN and AuAl₂, and in an earlier test by 38 in VN."}, "notes": ["The spectrum is that of independent particles, without local fields or spin–orbit coupling. The free electrons' damping isn't calculated, but taken as 0.1 eV. The transitions between bands are smeared by 0.1 eV, and their lifetimes, which would smooth peaks and dips, are left out.", "A reflectance is a flat surface's at normal incidence, and the colour is that of its mirror reflection in daylight. They and ε are means over polarisations. The film is free-standing and has that mean ε, and the sunlight is AM1.5G. The sphere is far smaller than the wavelength, and a value for a range is a mean over photon energy. The dip is the lowest clear local minimum from 390 to 750 nm, and its place is only rough.", "These are the figures of the magnetic order that is given, and can change much with that order. The plasma energy and colour can be far off if the moments are false.", "The lowest plasmon is taken as the first energy at which ε₁ rises through zero with an ε₂ under 2, or under 5 if that zero is sharp. The strongest peak of energy loss can lie far higher. Over 8 eV ε₁ often grazes zero, so the plasmon can be many eV wide, and another zero could have counted. Its energy hasn't been tested against measurement."], "caution": "The crystal's structure or ground state is in some doubt; see the notes after the results.", "structure": {"cell": {"a": 7.77, "c": 3.992}, "sites": [["Sc", "3f", 0.3858, 0, 0], ["Sc", "3g", 0.7682, 0, 0.5], ["Ru", "1a", 0, 0, 0], ["Bi", "2d", "1/3", "2/3", 0.5]], "relaxed_in": "r²SCAN", "starting_structure": "a calculated one from the Open Quantum Materials Database"}, "values": {"unscreened_plasma_energy_of_free_electrons_eV": 1.69, "least_unscreened_plasma_energy_over_polarisations_eV": 1.51, "polarisation_of_plasmon_and_onset": "along c", "lowest_plasmon_eV": 14.1, "interband_onset_eV": null, "reflectance_percent": {"450 nm": 45, "550 nm": 38, "633 nm": 38, "650 nm": 39}, "permittivity_at_633_nm": {"ε1": 4.0, "ε2": 10}, "dip_in_reflectance": {"wavelength_nm": 600, "reflectance_percent": 36}, "interband_ε2": {"0.5 eV": 47, "0.75 eV": 40, "1 eV": 32, "1.25 eV": 25, "1.5 eV": 18, "2 eV": 10, "3 eV": 16, "5 eV": 9.3}, "colour_CIELAB": {"L*": 69, "a*": 1, "b*": -8, "C*": 8}, "sunlight_absorbed_by_an_opaque_piece_percent": 51, "daylight_through_a_10_nm_film_percent": 36, "width_of_hyperbolic_range_eV": 0.0, "absorption_of_a_small_sphere_in_water_um2_per_um3": {"400 to 700 nm": 13, "700 to 1350 nm": 7.0}, "mean_interband_ε2_from_800_to_2500_nm": 31}, "ground_state": {"method": "r²SCAN", "program": "dft", "energy_above_hull_meV_per_atom": 3, "magnetic_order": "ferrimagnetic", "kind_of_order_is_decided_in_this_method": false}, "notes_on_the_results": {"notes": ["The free electrons' plasma energy is 1.69 eV (1.6 across c and 1.9 along c). The plasmon is given for light polarised along c, where the crystal conducts best. That polarisation's ε₁ first rises through zero at 0.20 eV, but with an ε₂ of 122 that is too damped to count as a plasmon. The lowest zero that is sharp, or has little loss, is the plasmon at 14.10 eV.", "Up to 8 eV, the mean ε₂ of the transitions between bands has a local peak of 17 at 2.8 eV. For light polarised along c, the ε₂ of the transitions between bands is already over 1 at 0.3 eV, the lowest energy that is looked at, so no onset is given. A clear window, in which it stays under 1 just above the plasmon, is looked for only where the plasmon lies under 5 eV.", "At 633 nm, depending on the polarisation, it reflects 40% across c and 34% along c, a contrast of 7 points by the unrounded values.", "Between 0.5 and 5 eV, a small sphere of it in water absorbs with its most prominent peak at 1.89 eV, where its cross-section for each volume is 13 μm² per μm³ and ε is 1.4 + 12i for the polarisation that absorbs most. By 5 eV that cross-section has risen further, to 55. The sphere's plasmon needs ε₁ near −3.5 and a small ε₂.", "From 1.09 eV to 1.64 eV, ε₁ is negative for one polarisation and positive for another, and that is the widest of several such stretches. But to count as hyperbolic it has to be larger in size than ε₂ in both, and no such range is 0.05 eV wide. Within that stretch it comes nearest at 1.44 eV, where ε is 2.1 + 20i across c and −2.3 + 16i along c.", "The remaining notes are on the crystal's structure and ground state.", "The magnetic order is undecided, since the lowest states are too close to rank with confidence. DFT often gives a metal weak moments that the real one lacks, so this one's may not be real."]}, "run_times": {"this_property": ["r²SCAN single point with independent-particle optics (9 atoms, 624 k-points, 94 empty bands, k·p interpolation between the k-points, spin-polarised): 60 min on 16 vCPUs (AMD EPYC)."]}}